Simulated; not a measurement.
{"conductor": "Mo (bcc)", "grain_boundary": "asymmetric 61.9° boundary (1 -5 5)/(-7 -1 1) (Σ17)", "guest": "C", "series": ["One C atom in each repeat of the asymmetric 61.9° boundary (1 -5 5)/(-7 -1 1) (Σ17) of Mo (bcc)"], "method_of_the_energies": "Plane-wave PAW DFT in our DFT code, at 0 K, without vibrations or spin–orbit coupling. The periodic cell has 276 atoms, and two boundaries about 15 Å apart, which an inversion makes alike. r²SCAN relaxed its atoms (to 0.015 eV/Å, on a coarser mesh, and without the program's test for saddles) and its third vector. The energies are single points on a mesh of 14 k-points in the whole zone, in a single layer along the normal, with a Gaussian smearing of 0.15 eV extrapolated to none, and with the search for lower electronic states on. Those in PBEsol and RPBE are on r²SCAN's structures, scaled evenly to each method's own bulk volume. The plane waves fade out smoothly around 540 eV in r²SCAN, 510 eV in PBEsol and 510 eV in RPBE. The segregation energy is the cost of moving the guest to the boundary from the perfect crystal, so a negative one favours the boundary. In the perfect crystal the guest has the lowest of 2 forms that r²SCAN relaxed, in holes that a learned potential proposed or in an atom's place. That cell is fixed, and has 144 sites and 64 k-points. Any of the host's atoms that are gained or lost count at the bulk's energy. The clean boundary has the same cutoffs and k-points.", "method_of_the_resistance": "Landauer transmission at zero bias between two semi-infinite perfect crystals, from plane-wave PAW DFT in our DFT code, in r²SCAN, PBEsol and LAK (the meta-GGA of Lebeda, Aschebrock and Kümmel), all on one structure. The junction's potential comes from a slab of 411 atoms, with about 15 Å or more of each crystal, k-points that span 38 Å or more, a Gaussian smearing of 0.1 eV and no search for lower electronic states. Each crystal's potential comes from a bulk run of its own. The plane waves fade out smoothly around 540 eV in r²SCAN, 510 eV in PBEsol and 570 eV in LAK. The conductance per area, G, is averaged over the electrons' energies at 300 K, with the atoms at rest, and is summed over 38 inequivalent k-points in r²SCAN, on a fixed mesh of 12×6. With G₁ and G₂ the perfect crystals' ballistic conductances, the specific resistance is 1/G − (1/G₁ + 1/G₂)/2, a formula that takes the arriving electrons' directions to be randomised. 1 fΩ m² is 10⁻¹⁵ Ω m². The junction is one boundary of the periodic cell, cut midway to the next on each side, and not relaxed again. The program's second, refined self-consistent run was left out.", "structure_found_by": "The clean boundary is the lowest that r²SCAN relaxed after a search on learned potentials. The learned potential PET-MAD relaxed one C atom in each of 236 of the boundary's holes, which gave 64 unlike sites that lie within 4 Å of its plane and beside a disturbed atom. This series takes that potential's three lowest, and others spread evenly over its ranks. This one was number 2 from the lowest, and r²SCAN relaxed it, with no annealing. The guests repeat with the cell.", "tests": "For three lone O and C atoms at such boundaries in Ru and Cu, finer meshes at the boundary changed the segregation energy by at most 0.025 eV (2.5%). A finer sum over k-points, with 15 Å of each crystal in place of 11, changed the added resistance by at most 3% of itself. Thicker grains weren't tested with a guest. Without one, grains about 1.7 times as thick changed the resistance by 7% in MoSi2, by 4% in Cu and by under 2% in seven other conductors. On 15 ordered grain boundaries in 11 conductors, 25 Å of each crystal in the slab changed the resistance by at most 0.5%. As a second code, SIESTA with TBtrans repeated 21 of our smaller general boundaries and faults in PBEsol, on the same structures and by the same formula. Of those, 9 had guests, and all were drawn at random. Our DFT code's whole resistance differed from SIESTA's by a median 0.9%, and by at most 19%.", "lab_check": "We found no usable measurement of what a known amount of an impurity adds to a boundary's resistance. On elemental metals' clean boundaries this method missed its lab check, as in earlier studies, since real polycrystals resisted up to several times as much. These energies haven't been compared with measurements.", "geometry": {"chosen": "At random, from the boundaries with unlike planes on the two sides that fit a small periodic cell, are turned by over 15° and lie over 10° from a symmetric one, leaving out those near Σ3 to Σ11. It stands for a general boundary, but isn't a draw from a real film's.", "lower grain": {"plane": "(1 -5 5)", "along_x": "[0 -1 -1]"}, "upper grain": {"plane": "(-7 -1 1)", "along_x": "[0 -1 -1]"}, "disorientation_deg": 61.9, "that_smallest_equivalent_rotation's_axis_from_the_boundary's_normal_deg": 37, "sigma": 17, "largest_strain_of_either_grain_in_the_plane_percent": 0.0, "r²SCAN_lattice_constants_A": [3.151, 3.151, 3.151]}, "guests_per_nm2": 0.71, "segregation_energy_eV": {"r²SCAN": -2.04, "PBEsol": -2.05, "RPBE": -1.81}, "resistance": {"r²SCAN": {"specific_resistance_fOhm_m2": 0.943, "conductance_per_fOhm_m2": 0.5635, "perfect_crystal's_ballistic_conductance_per_fOhm_m2": {"lower grain": 1.17, "upper grain": 1.24}, "percent_of_channels_reflected": {"lower grain": 51.8, "upper grain": 54.4}, "percent_that_must_reflect_for_want_of_a_channel_at_the_same_wavevector_of_this_cell": {"lower grain": 4.0, "upper grain": 9.0}, "change_in_the_resistance_on_every_other_k_point_percent": -0.9}, "PBEsol": {"specific_resistance_fOhm_m2": 0.887, "conductance_per_fOhm_m2": 0.5912, "perfect_crystal's_ballistic_conductance_per_fOhm_m2": {"lower grain": 1.21, "upper grain": 1.28}, "percent_of_channels_reflected": {"lower grain": 51.3, "upper grain": 53.7}, "percent_that_must_reflect_for_want_of_a_channel_at_the_same_wavevector_of_this_cell": {"lower grain": 4.0, "upper grain": 9.0}, "change_in_the_resistance_on_every_other_k_point_percent": -0.9}, "LAK": {"specific_resistance_fOhm_m2": 1.02, "conductance_per_fOhm_m2": 0.5332, "perfect_crystal's_ballistic_conductance_per_fOhm_m2": {"lower grain": 1.13, "upper grain": 1.2}, "percent_of_channels_reflected": {"lower grain": 52.8, "upper grain": 55.6}, "percent_that_must_reflect_for_want_of_a_channel_at_the_same_wavevector_of_this_cell": {"lower grain": 4.0, "upper grain": 10.0}, "change_in_the_resistance_on_every_other_k_point_percent": -0.1}}, "its_range_across_methods_as_percent_of_their_mean": 13.6, "resistivity_that_one_such_boundary_across_a_line_every_10_nm_would_add_uOhm_cm": {"r²SCAN": 9.43, "PBEsol": 8.87, "LAK": 10.2}, "the_clean_boundary": {"r²SCAN_energy_J_m2": 1.98, "specific_resistance_fOhm_m2": {"r²SCAN": 0.952, "PBEsol": 0.899, "LAK": 1.02}}, "added_resistance": {"fOhm_m2": {"r²SCAN": -0.009, "PBEsol": -0.011, "LAK": -0.008}, "as_percent_of_the_clean": {"r²SCAN": -1.0, "PBEsol": -1.3, "LAK": -0.8}, "agreement": "It's within our margin of 1.5% in every method.", "fOhm_m2_on_every_other_k_point": {"r²SCAN": -0.019, "PBEsol": -0.016, "LAK": -0.024}}, "the_boundary": {"about": "In r²SCAN, against the perfect crystal with as many atoms. An atom is disturbed if its dozen or so nearest neighbours lie, as a root mean square, over 0.27 Å from their places on either side. Those counts, the distances and the holes are of the host's atoms alone. A guest's neighbours reach to 1.25 times its shortest bond to another element, allowing for the atoms' sizes.", "guests": [{"height_over_the_boundary's_plane_A": 0.8, "neighbours_A": [["Mo", 2.21], ["Mo", 2.25], ["Mo", 2.26], ["Mo", 2.26], ["Mo", 2.32], ["Mo", 2.37], ["Mo", 2.42], ["Mo", 2.47]], "Voronoi_volume_A3": 10.6, "Bader_charge_e": -1.48}], "the_guest_in_the_bulk": {"sort": "an added atom", "neighbours_A": [["Mo", 1.95], ["Mo", 1.95], ["Mo", 2.18], ["Mo", 2.18], ["Mo", 2.18], ["Mo", 2.18]], "Voronoi_volume_A3": 9.2, "Bader_charge_e": -1.56}, "farthest_that_a_host_atom_moved_A": 0.38, "with_the_guests": {"repeat's_area_A2": 141.8, "excess_volume_A3_per_A2": 0.26, "disturbed_atoms_per_nm2": 29.6, "thickness_of_their_layer_A": 5.3, "change_in_pairs_within_3.8_A_per_nm2": {"Mo–Mo": -7.8}, "shortest_distances_A": {"Mo–Mo": {"here": 2.39, "in_the_bulk": 2.73}}, "roomiest_hole's_distance_to_its_atoms_A": {"here": 2.26, "in_the_bulk": 1.76}}, "clean": {"repeat's_area_A2": 141.8, "excess_volume_A3_per_A2": 0.24, "disturbed_atoms_per_nm2": 29.6, "thickness_of_their_layer_A": 5.2, "change_in_pairs_within_3.8_A_per_nm2": {"Mo–Mo": -5.6}, "shortest_distances_A": {"Mo–Mo": {"here": 2.39, "in_the_bulk": 2.73}}, "roomiest_hole's_distance_to_its_atoms_A": {"here": 2.19, "in_the_bulk": 1.76}}}, "structure": {"repeat_in_the_plane_A": [[8.9117, 0.0, 0.0], [2.2279, 15.9106, 0.0]], "lower_crystal": {"fills_the_heights_below_A": -0.11, "vectors_A": [[-4.4558, 0.0, 0.0], [-2.2279, -15.9106, 0.0], [2.2279, 1.5599, 0.2206]], "atoms_A": [["Mo", 7.798, 7.955, 0.0]]}, "atoms_between_A": [["Mo", 3.341, 7.956, -0.001], ["Mo", 7.799, 7.955, 0.001], ["Mo", 5.563, 9.518, 0.231], ["Mo", 10.017, 9.518, 0.232], ["Mo", 7.785, 11.077, 0.462], ["Mo", 3.328, 11.077, 0.463], ["Mo", 5.558, 12.635, 0.695], ["Mo", 10.012, 12.636, 0.695], ["Mo", 3.334, 14.192, 0.908], ["Mo", 7.789, 14.192, 0.909], ["Mo", 10.026, 15.753, 1.103], ["Mo", 5.568, 15.751, 1.104], ["Mo", 1.123, 1.408, 1.298], ["Mo", 5.581, 1.408, 1.298], ["Mo", 3.356, 2.974, 1.514], ["Mo", 7.815, 2.974, 1.515], ["Mo", 5.584, 4.536, 1.746], ["Mo", 1.126, 4.535, 1.746], ["Mo", 7.805, 6.088, 1.976], ["Mo", 3.348, 6.089, 1.977], ["Mo", 5.568, 7.645, 2.209], ["Mo", 1.114, 7.644, 2.21], ["Mo", 3.334, 9.21, 2.423], ["Mo", 7.789, 9.21, 2.425], ["Mo", 5.551, 10.77, 2.67], ["Mo", 10.005, 10.769, 2.671], ["Mo", 3.322, 12.325, 2.913], ["Mo", 7.777, 12.325, 2.918], ["Mo", 10.014, 13.876, 3.13], ["Mo", 5.556, 13.875, 3.13], ["Mo", 7.8, 15.436, 3.306], ["Mo", 3.34, 15.437, 3.313], ["Mo", 3.357, 1.1, 3.484], ["Mo", 7.82, 1.101, 3.489], ["Mo", 5.598, 2.675, 3.698], ["Mo", 1.142, 2.675, 3.706], ["Mo", 3.359, 4.239, 3.947], ["Mo", 7.821, 4.236, 3.952], ["Mo", 5.581, 5.785, 4.214], ["Mo", 1.119, 5.783, 4.222], ["Mo", 7.796, 7.306, 4.398], ["Mo", 3.337, 7.307, 4.399], ["Mo", 10.015, 8.887, 4.602], ["Mo", 5.56, 8.886, 4.604], ["Mo", 3.31, 10.483, 4.847], ["Mo", 7.766, 10.479, 4.848], ["Mo", 9.989, 12.021, 5.156], ["Mo", 5.528, 12.019, 5.157], ["Mo", 3.311, 13.574, 5.39], ["Mo", 7.771, 13.572, 5.391], ["Mo", 5.577, 15.13, 5.513], ["Mo", 10.018, 15.136, 5.527], ["Mo", 5.602, 0.786, 5.63], ["Mo", 1.157, 0.797, 5.662], ["Mo", 3.398, 2.393, 5.837], ["Mo", 7.867, 2.39, 5.854], ["Mo", 5.599, 3.977, 6.134], ["Mo", 1.151, 3.953, 6.167], ["Mo", 3.355, 5.503, 6.482], ["Mo", 7.797, 5.484, 6.507], ["Mo", 3.33, 8.476, 6.595], ["Mo", 7.788, 8.468, 6.599], ["Mo", 1.11, 6.973, 6.873], ["Mo", 5.572, 6.978, 6.884], ["Mo", 9.963, 10.05, 7.024], ["Mo", 5.51, 10.055, 7.024], ["Mo", 7.708, 11.665, 7.392], ["Mo", 3.251, 11.657, 7.4], ["Mo", 5.493, 13.337, 7.665], ["Mo", 9.941, 13.315, 7.674], ["Mo", 3.323, 14.935, 7.74], ["Mo", 7.786, 14.966, 7.782], ["Mo", 3.425, 0.634, 7.799], ["Mo", 7.864, 0.608, 7.809], ["Mo", 5.71, 2.097, 7.882], ["Mo", 1.192, 2.056, 7.985], ["Mo", 3.398, 3.533, 8.295], ["Mo", 7.852, 3.524, 8.337], ["Mo", 1.053, 5.039, 8.785], ["Mo", 5.534, 5.009, 8.808], ["Mo", 7.62, 9.148, 8.884], ["Mo", 3.165, 9.135, 8.886], ["Mo", 5.398, 11.172, 9.32], ["Mo", 9.857, 11.173, 9.322], ["Mo", 7.66, 6.504, 9.465], ["Mo", 3.213, 6.469, 9.481], ["Mo", 3.168, 13.23, 9.671], ["Mo", 7.602, 13.223, 9.672], ["C", 2.929, 1.841, 9.722], ["Mo", 9.806, 15.342, 10.011], ["Mo", 5.287, 15.399, 10.02], ["Mo", 9.833, 8.588, 10.187], ["Mo", 5.379, 8.597, 10.189], ["Mo", 5.068, 1.78, 10.266], ["Mo", 0.787, 1.817, 10.439], ["Mo", 3.136, 10.831, 10.766], ["Mo", 7.597, 10.832, 10.77], ["Mo", 3.087, 4.001, 10.805], ["Mo", 7.575, 4.057, 10.828], ["Mo", 9.799, 12.998, 11.16], ["Mo", 5.348, 12.985, 11.162], ["Mo", 5.344, 6.167, 11.249], ["Mo", 0.911, 6.166, 11.252], ["Mo", 7.534, 15.189, 11.464], ["Mo", 3.077, 15.177, 11.511], ["Mo", 7.581, 8.299, 11.776], ["Mo", 3.125, 8.302, 11.777], ["Mo", 7.493, 1.484, 11.854], ["Mo", 3.035, 1.465, 11.94], ["Mo", 5.3, 3.683, 12.276], ["Mo", 5.35, 10.478, 12.281], ["Mo", 9.804, 10.478, 12.287], ["Mo", 0.843, 3.695, 12.328], ["Mo", 3.11, 12.681, 12.718], ["Mo", 7.567, 12.685, 12.72], ["Mo", 7.552, 5.854, 12.762], ["Mo", 3.102, 5.861, 12.771], ["Mo", 9.771, 14.889, 13.081], ["Mo", 5.319, 14.884, 13.081], ["Mo", 5.336, 8.01, 13.281], ["Mo", 9.789, 8.007, 13.283], ["Mo", 5.326, 1.17, 13.422], ["Mo", 0.833, 1.167, 13.455], ["Mo", 3.106, 10.176, 13.786], ["Mo", 7.564, 10.177, 13.79], ["Mo", 7.533, 3.351, 13.878], ["Mo", 3.086, 3.355, 13.885], ["Mo", 5.33, 12.373, 14.222], ["Mo", 9.785, 12.376, 14.223], ["Mo", 5.326, 5.526, 14.351], ["Mo", 0.869, 5.532, 14.361], ["Mo", 7.547, 14.583, 14.572], ["Mo", 3.09, 14.584, 14.587], ["Mo", 3.101, 7.696, 14.86], ["Mo", 7.558, 7.697, 14.867], ["Mo", 7.531, 0.868, 14.961], ["Mo", 3.085, 0.866, 14.972], ["Mo", 5.335, 9.872, 15.342], ["Mo", 9.789, 9.869, 15.359]], "upper_crystal": {"fills_the_heights_above_A": 15.373, "vectors_A": [[-4.4558, 0.0, 0.0], [2.228, -15.9106, 0.0], [0.0, -6.8634, 0.2206]], "atoms_A": [["Mo", 9.777, 9.895, 15.262]]}}, "run_times": ["relaxations of the guest in the boundary's holes, on the learned potential PET-MAD (276 atoms): 511 s on 32 vCPUs (Intel Xeon).", "r²SCAN relaxation of the boundary with its guest, in our DFT code (276 atoms): 27 s on one H200.", "r²SCAN single points of the grains' perfect crystals, in our DFT code (1 atoms): 9 s on one H200.", "r²SCAN relaxation of the clean boundary, in our DFT code (274 atoms): 12 s on one H200.", "relaxations of the guest in the perfect crystal's holes, on the learned potential PET-MAD (145 atoms): 44 s on 32 vCPUs (AMD EPYC).", "r²SCAN relaxation of the guest in the perfect crystal, in our DFT code, 2 runs (144 to 145 atoms): 14 to 24 s each on one H200.", "r²SCAN single point of the perfect supercell, in our DFT code, 2 runs (144 atoms): 8 to 79 s each on one H200.", "r²SCAN single point of the guest in the perfect crystal, in our DFT code (145 atoms): 89 s on one H200.", "PBEsol relaxation of the bulk, in our DFT code (1 atoms): 7 s on 16 vCPUs (AMD EPYC).", "PBEsol single point of the guest in the perfect crystal, in our DFT code (145 atoms): 55 s on one H200.", "PBEsol single point of the perfect supercell, in our DFT code (144 atoms): 38 s on one H200.", "RPBE relaxation of the bulk, in our DFT code (1 atoms): 9 s on 16 vCPUs (AMD EPYC).", "RPBE single point of the guest in the perfect crystal, in our DFT code (145 atoms): 60 s on one H100.", "RPBE single point of the perfect supercell, in our DFT code (144 atoms): 38 s on one H200.", "r²SCAN single point of the bicrystal with its guests, in our DFT code (276 atoms): 146 s on one H200.", "r²SCAN single points of the grains' perfect crystals, in our DFT code (1 atoms): 15 s on one H100.", "PBEsol single point of the bicrystal with its guests, in our DFT code (276 atoms): 76 s on one H200.", "PBEsol single points of the grains' perfect crystals, in our DFT code (1 atoms): 26 s on one H200.", "RPBE single point of the bicrystal with its guests, in our DFT code (276 atoms): 87 s on one H200.", "RPBE single points of the grains' perfect crystals, in our DFT code (1 atoms): 10 s on one H200.", "r²SCAN single point of the bicrystal, in our DFT code (274 atoms): 152 s on one H200.", "PBEsol single point of the bicrystal, in our DFT code (274 atoms): 77 s on one H200.", "RPBE single point of the bicrystal, in our DFT code (274 atoms): 82 s on one H200.", "r²SCAN transmission in our DFT code, 2 runs (410 to 411 atoms): 484 to 498 s each on one H200.", "PBEsol transmission in our DFT code, 2 runs (410 to 411 atoms): 430 to 453 s each on one H200.", "LAK transmission in our DFT code, 2 runs (410 to 411 atoms): 513 to 539 s each on one H200.", "r²SCAN relaxation of the boundary with its guests taken out again, in our DFT code (274 atoms): 26 s on one H200."]}